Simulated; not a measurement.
{"material": "amorphous SiO₂/largely crystalline HfO₂ with an oxide layer of 75% U and 25% Be", "family": "dipole layers between amorphous silica and largely crystalline hafnia", "design": {"dopant": "Be", "codopant": "U", "share": 75}, "added_cations_1e14_per_cm2": {"Be": 1.81, "U": 5.44}, "method": "Learned potentials made this structure. NEP89 quenched the two films, and PET-MAD relaxed them, and then, with every mass set to 25 u, melted the middle of the stack at 5000 K, held it at 3200 K for 4.5 ps, cooled it to 1400 K in 9 ps and then to 100 K, and relaxed it. r²SCAN at 500 eV (PAW, Γ point, dipole correction) then relaxed it for up to 12 steps, towards 0.12 eV/Å. Atoms tagged 0 stayed where the potentials put them, and those tagged 2 moved as one body. The undoped stacks' and crystalline oxides' values were calculated beforehand in the DFT code, with the same PAW files. A threshold shift is the vacuum step of a blank, which is the same stack with a layer of HfO₂, less this stack's.", "check_against_measurements": "This method missed its check: for six elements, differences between mean shifts were 0.32 V off, where 0.25 was allowed and predicting no change gives 0.44. That supports a large change's direction, and not its size. The other quantities are unchecked. No measured shift was compared for Be. No measured shift was compared for U.", "limits": "There is no silicon channel, gate metal or fixed charge, and the layer was put at the interface by hand. The potentials have no explicit long-range electrostatics. PET-MAD's energies favour large dipoles more than r²SCAN's do, so it probably exaggerates differences between layers. The slab's free faces can set its gap. The melt's height is fixed by an assumed volume for each oxide, which the added thickness mostly repeats.", "note": "This is one small glass. Its step scatters from glass to glass by 0.6 to 1.2 V, depending on the layer, so only the mean of many is a prediction. A state's shares are as the DFT code divides it among the atoms, and another division would give other shares.", "zero_of_the_shifts": "The blank only adds HfO₂ to HfO₂, which should shift nothing, yet its vacuum step lies 0.26 ± 0.05 V from that of the stack with no layer, for an unknown cause. So the zero of these shifts is unsure by about that much, and those from the blank were mostly more negative than the measured ones. This layer's mean shift is negative from the blank and positive from the stack with no layer, so the calculation doesn't show which way it moves a threshold.", "threshold_shift_of_all_cells_V": {"mean": -0.044, "standard_error": 0.062, "cells": 123, "mean_from_the_stack_with_no_layer": 0.228}, "r2SCAN": {"vacuum_step_hafnia_less_silica_eV": -1.597, "slab_gap_eV": 1.443, "highest_filled_state_shares": {"O": 0.95, "Si": 0.0, "Hf": 0.05, "U": 0.0, "Be": 0.0}, "lowest_empty_state_shares": {"O": 0.09, "Si": 0.0, "Hf": 0.0, "U": 0.9, "Be": 0.0}, "threshold_shift_V": 0.169, "largest_force_left_eV_per_angstrom": 0.557, "dopants": {"Be": {"effective_coordination_number": 3.41, "oxygen_bond_angstrom": 1.586, "share_of_its_oxygens_on_Si": 0.29, "share_of_its_oxygens_on_Hf": 0.29}, "U": {"effective_coordination_number": 4.55, "oxygen_bond_angstrom": 2.023, "share_of_its_oxygens_on_Si": 0.24, "share_of_its_oxygens_on_Hf": 0.52}}, "Si_O_Si_bridges": 42, "oxygens_on_one_Si": 12, "O_O_bonds": 0}, "structure_from_the_learned_potentials": {"cell_angstrom": [10.5, 10.5, 30.0], "elements": "O Si Si Si O O O Si O O O Si Si O Si O Si Si Si O Si O O Si O O O Si Si O O O O O Si O O Si O O Si O O O O Si O O Si O O O O Si O Si O O O Si Si O O Si O O O O O O O O O O O O O O O Hf O O O Hf O O O Hf O O Hf O Hf O O O O Hf O O O Hf O O Hf O O Hf Hf Hf O O O Hf O Hf O O O O O Hf Hf Hf Hf O O O Hf Hf O O Hf O O O Hf Hf Hf O Hf O O O U U O O U O Be O O O O O U O O O O O O U O O O U O Be O O", "tags": "0011110000011011100100011010011000111010011111001101010011111000110111101221211111121212122121112112222112212112212122121212211112221222112122211111111111111111111111111111", "positions_angstrom": [[3.377, 3.662, 5.945], [4.443, 4.417, 6.929], [7.204, 6.634, 9.099], [3.534, 7.928, 15.96], [8.332, 0.313, 13.85], [1.727, 0.856, 17.276], [4.053, 10.207, 8.394], [3.452, 9.07, 7.391], [10.32, 10.194, 5.759], [0.429, 7.787, 7.042], [9.6, 4.135, 7.257], [2.642, 0.193, 13.394], [4.724, 0.255, 9.717], [0.727, 4.237, 5.302], [3.582, 6.378, 12.162], [5.183, 3.454, 10.733], [1.457, 7.889, 13.53], [1.226, 7.245, 8.39], [0.24, 4.218, 8.375], [0.135, 1.737, 15.333], [5.361, 7.169, 6.874], [0.87, 9.965, 8.214], [9.397, 2.346, 5.268], [9.516, 8.615, 10.024], [0.832, 1.219, 10.075], [4.699, 8.564, 6.487], [7.757, 3.122, 9.969], [9.644, 3.925, 5.67], [10.428, 0.563, 8.889], [1.723, 9.393, 13.033], [4.386, 7.781, 12.028], [4.219, 6.012, 6.806], [7.773, 5.666, 7.901], [6.551, 6.678, 5.882], [2.16, 1.705, 10.885], [2.013, 6.796, 12.474], [10.313, 3.59, 9.752], [0.819, 9.331, 6.714], [8.628, 0.715, 16.945], [2.749, 7.837, 8.229], [1.814, 3.294, 6.148], [8.338, 7.713, 9.411], [9.488, 5.684, 15.717], [2.043, 1.42, 12.49], [4.228, 5.598, 13.408], [5.1, 9.207, 12.188], [6.019, 4.172, 6.536], [0.948, 5.666, 8.487], [6.373, 2.413, 10.425], [5.842, 1.362, 9.316], [9.992, 1.498, 7.636], [9.241, 10.149, 9.478], [1.41, 1.772, 5.738], [3.846, 4.091, 10.079], [2.364, 9.515, 6.263], [7.235, 5.285, 6.392], [2.639, 0.449, 14.981], [3.474, 0.88, 10.487], [0.442, 7.898, 9.678], [9.104, 3.576, 10.786], [7.56, 5.515, 11.889], [4.112, 3.984, 8.454], [5.928, 7.349, 8.401], [10.37, 1.303, 6.054], [6.75, 5.934, 10.509], [2.523, 3.248, 10.524], [1.483, 3.366, 7.746], [5.431, 9.663, 10.668], [4.167, 10.301, 12.945], [7.103, 4.133, 12.675], [7.892, 8.635, 15.356], [8.346, 4.826, 5.275], [1.701, 3.527, 16.645], [3.329, 5.405, 22.914], [10.328, 0.154, 22.911], [0.993, 6.432, 17.658], [6.828, 7.932, 22.724], [6.167, 1.326, 14.783], [4.991, 6.708, 21.17], [3.41, 8.026, 20.602], [8.4, 6.636, 20.949], [1.63, 4.063, 20.932], [2.819, 9.73, 19.77], [10.329, 3.931, 24.3], [1.754, 6.875, 21.009], [8.577, 2.637, 24.672], [8.918, 3.901, 17.586], [1.578, 1.268, 23.194], [6.554, 6.322, 19.018], [5.078, 7.89, 24.68], [3.329, 3.93, 24.297], [6.734, 1.212, 19.115], [5.08, 1.267, 23.194], [9.332, 2.563, 12.025], [4.959, 4.064, 17.136], [8.174, 3.959, 20.188], [3.327, 2.679, 22.711], [6.858, 2.539, 20.612], [4.984, 1.408, 21.016], [1.582, 5.078, 24.731], [3.328, 0.152, 22.908], [8.578, 6.523, 23.211], [1.578, 2.637, 24.665], [2.961, 9.029, 16.96], [1.691, 5.631, 19.44], [8.579, 10.334, 24.728], [10.329, 5.407, 22.919], [6.665, 7.678, 20.632], [10.328, 9.187, 24.307], [4.935, 0.296, 19.089], [3.901, 3.224, 15.009], [5.079, 2.636, 24.666], [10.321, 2.682, 22.713], [8.477, 8.508, 13.278], [5.079, 5.076, 24.73], [1.416, 0.548, 19.254], [10.32, 7.934, 22.725], [8.576, 7.891, 24.686], [6.433, 9.705, 17.562], [6.827, 2.68, 22.712], [0.072, 2.225, 18.871], [8.578, 1.27, 23.197], [8.55, 5.74, 19.169], [5.081, 6.519, 23.208], [6.83, 3.929, 24.299], [3.471, 6.763, 19.046], [8.57, 3.341, 14.965], [6.692, 1.563, 11.791], [4.824, 5.27, 18.681], [3.329, 9.186, 24.303], [6.831, 5.406, 22.916], [1.58, 10.332, 24.725], [10.214, 3.139, 20.622], [5.078, 10.332, 24.726], [1.576, 7.891, 24.678], [8.58, 5.078, 24.732], [4.887, 5.025, 15.214], [3.318, 2.967, 20.603], [6.829, 9.185, 24.306], [1.536, 1.544, 21.025], [1.579, 6.52, 23.208], [6.83, 0.152, 22.911], [3.326, 7.93, 22.723], [8.662, 1.638, 21.098], [7.789, 2.19, 13.401], [9.995, 2.697, 16.672], [6.475, 9.188, 13.078], [5.241, 9.066, 20.091], [8.374, 10.052, 18.45], [9.37, 8.785, 11.604], [2.222, 10.233, 16.315], [4.653, 1.05, 17.032], [5.221, 3.9, 20.186], [3.042, 4.223, 18.908], [10.374, 7.785, 13.964], [10.318, 4.972, 19.591], [3.298, 2.446, 16.747], [3.634, 5.566, 10.738], [6.765, 5.269, 15.33], [3.339, 1.689, 19.035], [7.714, 6.748, 12.894], [2.235, 7.592, 14.958], [4.826, 8.658, 15.22], [6.41, 9.984, 15.344], [10.225, 10.0, 19.19], [7.872, 9.238, 20.086], [0.167, 9.12, 16.573], [10.248, 7.356, 16.343], [8.897, 7.437, 18.032], [8.175, 4.848, 15.308], [9.031, 5.106, 11.303], [4.126, 6.487, 16.43]]}, "structure_after_r2SCAN": {"cell_angstrom": [10.5, 10.5, 30.0], "elements": "O Si Si Si O O O Si O O O Si Si O Si O Si Si Si O Si O O Si O O O Si Si O O O O O Si O O Si O O Si O O O O Si O O Si O O O O Si O Si O O O Si Si O O Si O O O O O O O O O O O O O O O Hf O O O Hf O O O Hf O O Hf O Hf O O O O Hf O O O Hf O O Hf O O Hf Hf Hf O O O Hf O Hf O O O O O Hf Hf Hf Hf O O O Hf Hf O O Hf O O O Hf Hf Hf O Hf O O O U U O O U O Be O O O O O U O O O O O O U O O O U O Be O O", "tags": "0011110000011011100100011010011000111010011111001101010011111000110111101221211111121212122121112112222112212112212122121212211112221222112122211111111111111111111111111111", "positions_angstrom": [[3.377, 3.662, 5.945], [4.443, 4.417, 6.929], [7.195, 6.628, 9.084], [3.305, 8.02, 15.972], [8.195, 0.287, 13.748], [1.261, 0.879, 17.204], [4.053, 10.207, 8.394], [3.452, 9.07, 7.391], [10.32, 10.194, 5.759], [0.429, 7.787, 7.042], [9.6, 4.135, 7.257], [2.383, 0.195, 13.378], [4.652, 0.247, 9.757], [0.727, 4.237, 5.302], [3.377, 6.395, 12.112], [5.117, 3.488, 10.743], [1.284, 7.913, 13.456], [1.226, 7.245, 8.39], [0.24, 4.218, 8.375], [-0.416, 1.725, 15.26], [5.361, 7.169, 6.874], [0.87, 9.965, 8.214], [9.397, 2.346, 5.268], [9.502, 8.608, 10.014], [0.787, 1.253, 10.072], [4.699, 8.564, 6.487], [7.685, 3.118, 9.96], [9.644, 3.925, 5.67], [10.428, 0.563, 8.889], [1.47, 9.427, 12.922], [4.238, 7.774, 12.123], [4.219, 6.012, 6.806], [7.773, 5.666, 7.901], [6.551, 6.678, 5.882], [2.101, 1.746, 10.881], [1.808, 6.834, 12.363], [10.26, 3.613, 9.753], [0.819, 9.331, 6.714], [8.238, 1.092, 17.125], [2.749, 7.837, 8.229], [1.814, 3.294, 6.148], [8.327, 7.705, 9.401], [8.896, 5.93, 15.631], [1.921, 1.474, 12.481], [3.9, 5.528, 13.358], [4.911, 9.217, 12.3], [6.019, 4.172, 6.536], [0.948, 5.666, 8.487], [6.29, 2.437, 10.418], [5.768, 1.352, 9.347], [9.992, 1.498, 7.636], [9.246, 10.146, 9.486], [1.41, 1.772, 5.738], [3.795, 4.127, 10.059], [2.364, 9.515, 6.263], [7.235, 5.285, 6.392], [2.213, 0.432, 14.976], [3.392, 0.881, 10.504], [0.431, 7.9, 9.68], [9.038, 3.572, 10.766], [7.471, 5.5, 11.863], [4.112, 3.984, 8.454], [5.928, 7.349, 8.401], [10.37, 1.303, 6.054], [6.703, 5.915, 10.472], [2.48, 3.278, 10.514], [1.483, 3.366, 7.746], [5.297, 9.683, 10.793], [3.94, 10.282, 13.06], [6.994, 4.113, 12.637], [7.925, 8.649, 15.326], [8.346, 4.826, 5.275], [1.312, 3.464, 16.407], [2.72, 5.622, 22.783], [9.719, 0.371, 22.78], [0.6, 6.563, 17.426], [6.218, 8.15, 22.593], [6.177, 1.412, 14.827], [4.445, 6.961, 21.042], [2.866, 8.215, 20.486], [7.822, 6.828, 20.815], [1.011, 4.315, 20.855], [2.36, 10.02, 19.768], [9.72, 4.148, 24.169], [1.162, 7.148, 20.861], [7.968, 2.855, 24.54], [8.422, 4.019, 17.43], [0.969, 1.485, 23.063], [5.985, 6.471, 18.884], [4.468, 8.107, 24.548], [2.72, 4.147, 24.166], [6.097, 1.45, 19.013], [4.471, 1.484, 23.063], [9.22, 2.542, 12.012], [4.228, 4.03, 17.063], [7.655, 4.13, 20.203], [2.718, 2.896, 22.579], [6.186, 2.856, 20.514], [4.36, 1.636, 20.901], [0.973, 5.295, 24.6], [2.719, 0.369, 22.777], [7.969, 6.74, 23.08], [0.968, 2.854, 24.533], [2.643, 9.072, 16.955], [1.085, 5.899, 19.301], [7.97, 10.551, 24.597], [9.72, 5.624, 22.787], [6.126, 7.9, 20.466], [9.718, 9.404, 24.175], [4.207, 0.51, 19.096], [3.643, 3.045, 14.814], [4.469, 2.853, 24.535], [9.712, 2.9, 22.582], [8.321, 8.512, 13.223], [4.47, 5.294, 24.598], [0.884, 0.726, 19.169], [9.71, 8.151, 22.594], [7.967, 8.108, 24.555], [6.452, 9.726, 17.404], [6.218, 2.898, 22.58], [-0.575, 2.248, 18.823], [7.969, 1.488, 23.065], [7.971, 5.874, 19.065], [4.472, 6.736, 23.076], [6.221, 4.147, 24.168], [2.907, 7.016, 18.915], [8.34, 3.519, 14.859], [6.56, 1.574, 11.798], [4.194, 5.512, 18.435], [2.719, 9.403, 24.172], [6.221, 5.623, 22.785], [0.97, 10.55, 24.594], [9.695, 3.351, 20.517], [4.468, 10.55, 24.594], [0.967, 8.108, 24.547], [7.971, 5.296, 24.601], [4.448, 4.932, 15.162], [2.705, 3.238, 20.478], [6.22, 9.402, 24.174], [0.954, 1.794, 20.906], [0.97, 6.737, 23.077], [6.22, 0.37, 22.78], [2.717, 8.148, 22.591], [8.045, 1.704, 20.831], [7.675, 2.183, 13.376], [9.58, 2.836, 16.563], [6.264, 9.192, 13.244], [4.718, 9.232, 19.833], [7.947, 10.822, 18.907], [9.29, 8.754, 11.594], [1.577, 10.069, 16.3], [4.259, 0.942, 17.024], [4.658, 4.118, 20.041], [2.461, 4.536, 18.894], [10.22, 7.748, 13.934], [9.768, 5.074, 19.357], [2.856, 2.263, 16.453], [3.542, 5.616, 10.681], [6.298, 5.13, 15.337], [2.724, 1.965, 18.884], [7.544, 6.75, 12.86], [2.218, 7.694, 14.783], [4.692, 8.75, 15.416], [6.32, 10.015, 15.469], [9.8, 10.018, 19.112], [7.334, 9.593, 20.22], [0.12, 9.246, 16.266], [9.743, 7.562, 16.271], [8.571, 7.464, 18.007], [7.754, 4.929, 15.282], [8.957, 5.088, 11.333], [3.834, 6.521, 16.434]]}, "run_times": ["melt and quench of 2 cells with the learned potential PET-MAD, 64 runs (172 atoms): 2,895 to 4,950 s each on 4 vCPUs (AMD EPYC, Intel Xeon).", "r²SCAN relaxation, 128 runs (172 atoms): 465 to 4,455 s each on 16 vCPUs (AMD EPYC, Intel Xeon).", "HSE06 single point, 4 runs (172 atoms): 569 to 924 s each on 16 vCPUs (AMD EPYC)."]}